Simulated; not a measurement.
{"formula": "Sc6RuSn2", "space_group": "P-62m", "property": "Mössbauer parameters", "of": {"nucleus": "119Sn"}, "method": {"name": "r²SCAN", "program": "dft", "known_error": "In our tests its isomer shifts missed 27 measured ones by 0.12 mm/s on average, and its splittings were typically a quarter off, and too large for tin(II)."}, "notes": ["The parameters are for atoms at rest. Velocities are for the γ ray of 23.87 keV. The splitting has the sign of eQVzz, for the excited level's tabulated quadrupole moment Q of −132 mb (Stone, IAEA, INDC(NDS)-0833, 2021).", "The hyperfine field rests on the calculated magnetic order, leaves out its orbital and dipolar parts, and isn't given as a value. At Sb in Pd₂MnSb it was 15% too large (Phys. Rev. C 13, OSTI 7362589).", "The isomer shift is against CaSnO₃ or SnO₂, from the density at the nucleus by a straight line that is fitted to the measured shifts of 27 sites. How well it ranks similar crystals hasn't been tested.", "Spin–orbit coupling is left out, which can move the gradients at and beside Sn. In our tests it moved some heavy elements' by next to nothing, and Bi's in Bi₂Se₃ by over half.", "The gradients are those of the magnetic state, whose order, uneven filling of the orbitals or slight distortion can give a site a gradient or an asymmetry that the structure's symmetry forbids."], "caution": "The crystal's structure or ground state is in some doubt; see the notes after the results.", "structure": {"cell": {"a": 7.662, "c": 3.987}, "sites": [["Sc", "3f", 0.3982, 0, 0], ["Sc", "3g", 0.7622, 0, 0.5], ["Ru", "1a", 0, 0, 0], ["Sn", "2d", "1/3", "2/3", 0.5]], "relaxed_in": "r²SCAN", "starting_structure": "a calculated one from the Alexandria database"}, "values": {"sites": {"Sn": {"isomer_shift_mm_per_s": 1.77, "quadrupole_splitting_mm_per_s": -0.39, "Vzz_1e21_V_per_m2": 4.68, "asymmetry": 0, "Vzz_axis": "along c", "contact_hyperfine_field_T": null}}}, "ground_state": {"method": "r²SCAN", "program": "dft", "energy_above_hull_meV_per_atom": 32, "magnetic_order": "ferromagnetic"}, "notes_on_the_results": {"notes": ["At Sn the calculation gives a contact hyperfine field of −2.8 T, counted as positive along the crystal's net spin moment.", "By Löwdin's projections, Sn's valence shell holds 1.45 s and 3.59 p electrons, of which the p orbital along the axis of Vzz holds 1.15 electrons, and the two across it 1.22 each on average. These counts move charge from anions to cations, so they compare only between sites with like neighbours, and to about 0.03 electron. In our tests an imbalance of under 0.2 electron followed the gradient poorly. In a few test crystals an s electron was worth about +3.6 mm/s of shift, and a p electron −0.4.", "The remaining notes are on the crystal's structure and ground state.", "DFT often gives a metal weak moments that the real one lacks, so this one's may not be real."]}, "run_times": {"this_property": ["r²SCAN single point with electric field gradients, 2 runs (9 atoms, spin-polarised): 53 s (1,296 k-points) and 87 s (2,541 k-points) on 16 vCPUs (AMD EPYC).", "r²SCAN single point (9 atoms, 637 k-points, spin-polarised): 34 s on 16 vCPUs (AMD EPYC).", "Together these used 46 vCPU-minutes."]}}